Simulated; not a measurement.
{"formula": "CeSn3", "space_group": "Pm-3m", "property": "relaxed structure and ground state", "method": {"name": "r²SCAN+D4", "program": "dft", "in_general": "The crystal is relaxed with density functional theory in a plane-wave PAW code, using r²SCAN+D4, with spin. That is r²SCAN, a meta-GGA functional, with the D4 correction for dispersion forces. DFT starts from a learned potential's guess (PET-MAD or PET-OMat) where that lies near the starting structure, and from the starting structure too where the guess goes far. A few collinear magnetic orders are tried wherever a moment survives, and the relaxation keeps the starting symmetry unless such an order lowers it. All this is at 0 K, for perfectly ordered crystals, without zero-point energy, spin–orbit coupling or a Hubbard U. D4 adds an attraction between pairs of atoms, whose strength goes by their elements, their numbers of neighbours and their estimated charges, and a term for triples. For many elements the pairs' strength can change abruptly with the number of neighbours, which put steps of up to 40 meV per atom in the energies of their measured crystals as we scaled the cells. Such steps turned up with Be, Na, Mg, K, Ca, Cr, Mn, Fe, Co, Ni, Rb, Sr, Tc, Ru, Pd, In, Sn, Cs, Ba, Eu, Re, Os, Tl and Pb, though seldom with some of them. Smaller ones, of up to about 7 meV per atom, also turned up with some of the other elements, most often Mo and W.", "caveats": ["Grey tin, the reference for Sn, really lies about 0.02 eV per atom below white tin, the metal (Mehl et al., arXiv:2010.07168), and r²SCAN makes that 0.13. So a metal's formation energy can be about 0.1 eV too high for each Sn atom, as our fit to measured intermetallics also finds, with a wide scatter. That changes its energy above competing phases only as far as elemental Sn is one of those competing phases."]}, "notes": ["The dispersion term of r²SCAN+D4 can change abruptly with an atom's number of neighbours. As we scaled measured crystals' cells, this put steps of up to 7 meV per atom in the energies of some with Sn. We didn't check this crystal or its elements' references for such a step. One could make its cell and energy wrong."], "structure": {"cell": {"a": 4.701}, "sites": [["Ce", "1a", 0, 0, 0], ["Sn", "3c", 0, 0.5, 0.5]], "relaxed_in": "r²SCAN+D4", "starting_structure": "a measured one from the Crystallography Open Database", "before_relaxation": {"space_group": "Pm-3m", "cell": {"a": 4.711}, "sites": [["Ce", "1a", 0, 0, 0], ["Sn", "3c", 0, 0.5, 0.5]]}}, "values": {"volume_Å3_per_atom": 25.97, "density_g_per_cm3": 7.93, "formation_energy_eV_per_atom": -0.564, "band_gap_eV": 0.0, "magnetic_order": "antiferromagnetic", "net_spin_moment_μB_per_formula_unit": 0.0, "largest_atomic_spin_moment_μB": 0.96}, "measured": ["Measured at an unlisted temperature: a = 4.711 Å (Wyckoff, The Structure of Crystals, supplement to the second edition, 1935; COD 5910151). Cells that old were often given in kX units, and so may be 0.2% too short. The relaxed volume is 0.6% smaller."], "notes_on_the_results": {"notes": ["Relaxed CeSn₃: space group Pm-3m, 4 atoms in the primitive cell, 25.97 Å³ per atom, 7.93 g/cm³", "Neighbours: Ce has 12 Sn at 3.32 Å [cuboctahedron]. Sn has 4 Ce at 3.32 Å and 8 Sn at 3.32 Å [cuboctahedron].", "Formation energy: −0.564 eV per atom, from fcc Ce (space group Fm-3m) and grey Sn (space group Fd-3m).", "r²SCAN leaves the 4f electron of trivalent Ce at the Fermi level, which can make an insulator a metal. A partly filled 4f shell has several states in r²SCAN, and a calculation can end in one that is up to 0.1 eV per atom above the lowest. Grey tin, the reference for Sn, really lies about 0.02 eV per atom below white tin, the metal (Mehl et al., arXiv:2010.07168), and r²SCAN makes that 0.13. So a metal's formation energy can be about 0.1 eV too high for each Sn atom, as our fit to measured intermetallics also finds, with a wide scatter. That changes its energy above competing phases only as far as elemental Sn is one of those competing phases.", "Magnetism: antiferromagnetic, with no net moment. Spins are opposed in all of the Ce–Ce pairs at 4.70 Å and in none at 6.65 Å. The spins form alternating (111) layers, 2.7 Å apart. The moments within atomic spheres, whose radii are about 0.4 of each atom's shortest bond and so grow with it, are Ce ±0.96 μB.", "This is the lowest state found from five collinear starts. On the structure relaxed from parallel spins, rougher runs with fewer k-points give the states these energies in meV per Ce, by the share of Ce–Ce pairs that are opposed: this order (all at 4.70 Å), −34; 2/3 at 4.70 Å, −22; 1/3 at 4.70 Å, −0.7; parallel, 0. With the full k-points, and relaxed only where that promised a gain, this state lies 37 meV per Ce below parallel spins. Relaxing this order promised next to no gain, so its structure is the one to which the parallel start relaxed. The list leaves out the state without moments, which lies at +87.", "Band gap (r²SCAN+D4): none, so it is a metal. The density of states at the Fermi level, averaged over about 0.1 eV, is 0.65 per eV per atom."]}, "run_times": {"this_calculation": ["r²SCAN+D4 single point, 8 runs: from 11 s (4 atoms, 500 k-points, light settings) to 3.0 min (8 atoms, 250 k-points, spin-polarised, light settings) on 4 vCPUs (Intel Xeon), summing to 7.8 min.", "r²SCAN+D4 relaxation (4 atoms, 500 k-points, spin-polarised, 5 steps): 1.8 min on 4 vCPUs (Intel Xeon).", "r²SCAN+D4 relaxation (4 atoms, 2,048 k-points, spin-polarised, 4 steps): 26 s on 16 vCPUs (AMD EPYC).", "r²SCAN+D4 single point with band energies (8 atoms, 432 k-points, bands at 45 k-points, spin-polarised): 13 s on 16 vCPUs (Intel Xeon).", "Together these used 49 vCPU-minutes."]}}